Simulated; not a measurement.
{"material": "amorphous SiO₂/largely crystalline HfO₂ with an oxide layer of 50% La and 50% Li", "family": "dipole layers between amorphous silica and largely crystalline hafnia", "design": {"dopant": "La", "codopant": "Li", "share": 50}, "added_cations_1e14_per_cm2": {"La": 3.63, "Li": 3.63}, "method": "Learned potentials made this structure. NEP89 quenched the two films, and PET-MAD relaxed them, and then, with every mass set to 25 u, melted the middle of the stack at 5000 K, held it at 3200 K for 4.5 ps, cooled it to 1400 K in 9 ps and then to 100 K, and relaxed it. r²SCAN at 500 eV (PAW, Γ point, dipole correction) then relaxed it for up to 12 steps, towards 0.12 eV/Å. Atoms tagged 0 stayed where the potentials put them, and those tagged 2 moved as one body. The undoped stacks' and crystalline oxides' values were calculated beforehand in the DFT code, with the same PAW files. A threshold shift is the vacuum step of a blank, which is the same stack with a layer of HfO₂, less this stack's.", "check_against_measurements": "This method missed its check: for six elements, differences between mean shifts were 0.32 V off, where 0.25 was allowed and predicting no change gives 0.44. That supports a large change's direction, and not its size. The other quantities are unchecked. No measured shift was compared for Li.", "limits": "There is no silicon channel, gate metal or fixed charge, and the layer was put at the interface by hand. The potentials have no explicit long-range electrostatics. PET-MAD's energies favour large dipoles more than r²SCAN's do, so it probably exaggerates differences between layers. The slab's free faces can set its gap. The melt's height is fixed by an assumed volume for each oxide, which the added thickness mostly repeats.", "note": "This is one small glass. Its step scatters from glass to glass by 0.6 to 1.2 V, depending on the layer, so only the mean of many is a prediction. A state's shares are as the DFT code divides it among the atoms, and another division would give other shares.", "zero_of_the_shifts": "The blank only adds HfO₂ to HfO₂, which should shift nothing, yet its vacuum step lies 0.26 ± 0.05 V from that of the stack with no layer, for an unknown cause. So the zero of these shifts is unsure by about that much, and those from the blank were mostly more negative than the measured ones.", "threshold_shift_of_all_cells_V": {"mean": -0.989, "standard_error": 0.079, "cells": 128, "mean_from_the_stack_with_no_layer": -0.724}, "r2SCAN": {"vacuum_step_hafnia_less_silica_eV": -1.899, "slab_gap_eV": 2.923, "highest_filled_state_shares": {"O": 0.92, "Si": 0.05, "Hf": 0.0, "Li": 0.02, "La": 0.0}, "lowest_empty_state_shares": {"O": 0.47, "Si": 0.0, "Hf": 0.53, "Li": 0.0, "La": 0.0}, "threshold_shift_V": 0.272, "largest_force_left_eV_per_angstrom": 0.105, "dopants": {"La": {"effective_coordination_number": 5.99, "oxygen_bond_angstrom": 2.463, "share_of_its_oxygens_on_Si": 0.61, "share_of_its_oxygens_on_Hf": 0.57}, "Li": {"effective_coordination_number": 2.64, "oxygen_bond_angstrom": 1.864, "share_of_its_oxygens_on_Si": 0.4, "share_of_its_oxygens_on_Hf": 0.6}}, "Si_O_Si_bridges": 40, "oxygens_on_one_Si": 17, "O_O_bonds": 0}, "structure_from_the_learned_potentials": {"cell_angstrom": [10.5, 10.5, 29.0], "elements": "O O O Si O Si Si Si O O O O O O Si O Si Si O O O O O O Si O Si O O Si Si Si O Si O O O Si Si O O O O O O O O Si O O O Si O Si O O O O O O Si O Si O Si O Si O Si O Si O O O O O O O Hf O O O O O O Hf Hf Hf O Hf O Hf O O Hf O O O O O O O O O O Hf O O Hf O O O O Hf O Hf Hf O O O O Hf O Hf O O Hf O O O Hf Hf O O Hf Hf Hf Hf O Hf Hf O O Hf O O Li La La La Li O La O Li O O Li O O", "tags": "1010001111111110011110001100010101011111001110111010111000000010011100001121121121221222111112221212112112221122111122222121122111112122222122211111111111111111", "positions_angstrom": [[3.997, 8.318, 11.227], [4.009, 0.845, 6.031], [9.871, 9.53, 12.648], [4.506, 9.771, 6.146], [3.148, 3.468, 6.498], [2.521, 4.906, 7.094], [3.167, 4.668, 9.984], [8.416, 3.054, 9.286], [5.519, 2.274, 14.646], [0.018, 7.255, 14.764], [7.745, 2.95, 13.246], [1.487, 5.262, 14.558], [1.902, 3.884, 10.394], [8.39, 7.301, 12.75], [4.231, 1.856, 15.554], [4.399, 2.02, 8.391], [7.486, 9.611, 6.337], [5.319, 2.573, 9.585], [3.452, 0.71, 14.634], [3.266, 3.137, 15.792], [7.176, 9.266, 11.952], [7.993, 0.663, 6.196], [10.472, 0.589, 6.58], [8.596, 8.468, 5.923], [6.304, 0.195, 11.363], [5.898, 6.414, 11.66], [9.773, 7.464, 6.478], [3.448, 8.718, 5.434], [9.188, 4.302, 8.608], [9.892, 0.314, 13.658], [3.411, 1.947, 7.093], [0.741, 6.304, 13.563], [0.634, 7.739, 5.589], [8.596, 2.18, 12.11], [2.069, 1.305, 7.751], [0.508, 0.242, 14.809], [2.562, 9.857, 12.516], [8.696, 8.649, 11.936], [2.4, 8.401, 11.691], [6.802, 3.099, 9.134], [2.666, 6.396, 6.386], [0.243, 10.16, 8.976], [9.24, 8.364, 10.412], [4.624, 3.888, 10.248], [5.481, 1.704, 10.934], [9.349, 5.873, 6.406], [5.863, 9.974, 9.964], [3.915, 10.152, 13.44], [1.365, 8.302, 10.407], [8.902, 1.745, 8.474], [5.275, 0.056, 12.689], [9.834, 4.478, 7.119], [3.525, 6.096, 10.65], [6.531, 5.081, 16.312], [8.88, 3.228, 10.855], [1.863, 9.152, 7.274], [10.144, 7.732, 8.055], [6.03, 9.548, 5.564], [9.42, 3.087, 6.314], [0.948, 4.583, 7.268], [9.185, 1.55, 6.874], [3.348, 5.159, 8.452], [4.848, 7.033, 10.582], [7.209, 9.273, 7.9], [2.166, 7.961, 6.16], [5.834, 5.364, 14.882], [0.028, 8.605, 9.448], [10.48, 5.52, 12.438], [1.078, 0.036, 7.636], [4.611, 9.432, 7.743], [5.838, 8.989, 8.698], [5.655, 7.423, 9.086], [10.298, 1.002, 19.987], [8.52, 10.101, 18.897], [1.681, 4.284, 23.513], [5.612, 4.354, 19.809], [8.099, 7.53, 18.273], [4.12, 0.775, 23.563], [7.282, 9.295, 17.356], [8.03, 2.53, 18.608], [1.716, 2.537, 21.557], [8.154, 5.367, 16.32], [1.68, 0.784, 23.51], [6.933, 7.778, 23.514], [3.475, 2.466, 19.093], [5.558, 4.278, 22.04], [0.31, 4.28, 22.038], [8.226, 6.027, 23.138], [9.046, 2.849, 15.944], [7.488, 1.896, 15.224], [10.329, 8.811, 17.097], [1.036, 6.022, 19.239], [3.769, 4.562, 13.149], [4.123, 4.277, 23.564], [5.558, 0.776, 22.041], [9.371, 0.78, 23.566], [7.71, 8.197, 15.716], [1.718, 9.528, 21.556], [10.032, 1.674, 12.693], [9.374, 4.279, 23.563], [0.01, 5.785, 17.533], [1.639, 0.376, 18.558], [9.689, 2.531, 21.748], [0.541, 2.881, 17.662], [2.729, 8.656, 17.671], [8.224, 9.526, 23.139], [9.694, 9.532, 21.75], [4.441, 2.526, 21.75], [8.141, 1.283, 19.96], [0.618, 4.199, 19.921], [6.968, 6.029, 21.554], [9.692, 6.029, 21.744], [3.565, 6.678, 15.956], [3.34, 4.926, 14.96], [5.896, 6.006, 17.52], [9.308, 3.935, 17.616], [8.223, 2.528, 23.141], [4.443, 9.526, 21.748], [6.969, 9.523, 21.557], [6.932, 4.281, 23.51], [1.682, 7.777, 23.507], [5.451, 2.722, 18.585], [1.719, 6.025, 21.551], [9.314, 7.139, 16.423], [0.398, 7.857, 19.852], [4.443, 6.026, 21.748], [0.307, 0.782, 22.04], [5.319, 7.386, 19.806], [5.967, 1.055, 19.718], [4.59, 1.335, 17.063], [0.053, 9.617, 18.894], [1.487, 2.334, 19.277], [9.374, 7.777, 23.56], [7.163, 0.599, 16.657], [0.31, 7.778, 22.035], [5.561, 7.776, 22.041], [2.974, 6.026, 23.136], [2.973, 2.528, 23.139], [4.123, 7.776, 23.564], [7.016, 6.187, 19.337], [2.974, 9.525, 23.138], [6.966, 2.527, 21.558], [6.93, 0.777, 23.51], [4.162, 7.252, 17.718], [1.844, 7.428, 12.922], [2.905, 5.996, 18.751], [4.189, 5.683, 19.99], [6.278, 7.749, 13.695], [1.862, 8.858, 15.414], [5.677, 3.958, 12.511], [8.934, 5.91, 11.679], [5.383, 8.937, 17.585], [3.873, 10.318, 18.829], [7.762, 1.006, 11.394], [0.337, 1.971, 15.906], [4.172, 8.798, 14.288], [8.469, 4.94, 19.157], [0.614, 3.963, 11.592], [8.385, 0.44, 14.242], [6.294, 3.566, 16.873]]}, "structure_after_r2SCAN": {"cell_angstrom": [10.5, 10.5, 29.0], "elements": "O O O Si O Si Si Si O O O O O O Si O Si Si O O O O O O Si O Si O O Si Si Si O Si O O O Si Si O O O O O O O O Si O O O Si O Si O O O O O O Si O Si O Si O Si O Si O Si O O O O O O O Hf O O O O O O Hf Hf Hf O Hf O Hf O O Hf O O O O O O O O O O Hf O O Hf O O O O Hf O Hf Hf O O O O Hf O Hf O O Hf O O O Hf Hf O O Hf Hf Hf Hf O Hf Hf O O Hf O O Li La La La Li O La O Li O O Li O O", "tags": "1010001111111110011110001100010101011111001110111010111000000010011100001121121121221222111112221212112112221122111122222121122111112122222122211111111111111111", "positions_angstrom": [[4.038, 8.317, 11.193], [4.009, 0.845, 6.031], [9.929, 9.514, 12.576], [4.506, 9.771, 6.146], [3.148, 3.468, 6.498], [2.521, 4.906, 7.094], [3.172, 4.66, 9.98], [8.411, 3.058, 9.262], [5.538, 2.294, 14.448], [0.019, 7.24, 14.568], [7.8, 2.956, 13.168], [1.429, 5.195, 14.322], [1.921, 3.843, 10.351], [8.37, 7.309, 12.707], [4.234, 1.921, 15.345], [4.399, 2.02, 8.391], [7.486, 9.611, 6.337], [5.324, 2.587, 9.563], [3.396, 0.858, 14.403], [3.324, 3.224, 15.668], [7.234, 9.304, 11.867], [7.993, 0.663, 6.196], [10.472, 0.589, 6.58], [8.596, 8.468, 5.923], [6.341, 0.22, 11.303], [5.908, 6.417, 11.599], [9.773, 7.464, 6.478], [3.448, 8.718, 5.434], [9.188, 4.302, 8.608], [9.92, 0.328, 13.542], [3.411, 1.947, 7.093], [0.74, 6.313, 13.367], [0.634, 7.739, 5.589], [8.634, 2.185, 12.028], [2.069, 1.305, 7.751], [0.532, 0.29, 14.691], [2.557, 9.898, 12.364], [8.728, 8.642, 11.898], [2.431, 8.419, 11.595], [6.803, 3.119, 9.103], [2.666, 6.396, 6.386], [0.243, 10.16, 8.976], [9.28, 8.301, 10.393], [4.647, 3.912, 10.212], [5.506, 1.723, 10.911], [9.349, 5.873, 6.406], [5.851, 9.994, 9.934], [3.883, 10.234, 13.304], [1.415, 8.284, 10.317], [8.902, 1.745, 8.474], [5.314, 0.012, 12.62], [9.834, 4.478, 7.119], [3.509, 6.104, 10.633], [6.533, 5.083, 16.06], [8.9, 3.265, 10.814], [1.863, 9.152, 7.274], [10.144, 7.732, 8.055], [6.03, 9.548, 5.564], [9.42, 3.087, 6.314], [0.948, 4.583, 7.268], [9.185, 1.55, 6.874], [3.348, 5.159, 8.452], [4.843, 7.016, 10.537], [7.209, 9.273, 7.9], [2.166, 7.961, 6.16], [5.816, 5.388, 14.65], [0.05, 8.597, 9.421], [10.492, 5.624, 12.175], [1.078, 0.036, 7.636], [4.611, 9.432, 7.743], [5.838, 8.989, 8.698], [5.655, 7.423, 9.086], [10.306, 1.022, 19.694], [8.544, 10.097, 18.64], [1.667, 4.296, 23.211], [5.599, 4.36, 19.526], [8.086, 7.535, 18.031], [4.106, 0.787, 23.261], [7.244, 9.296, 17.152], [8.029, 2.535, 18.352], [1.702, 2.549, 21.254], [8.152, 5.376, 16.059], [1.666, 0.796, 23.207], [6.919, 7.79, 23.212], [3.487, 2.458, 18.844], [5.544, 4.29, 21.738], [0.296, 4.293, 21.736], [8.212, 6.039, 22.836], [9.069, 2.848, 15.742], [7.49, 1.905, 15.072], [10.319, 8.808, 16.854], [1.06, 6.029, 18.961], [3.76, 4.484, 12.96], [4.109, 4.289, 23.262], [5.543, 0.788, 21.739], [9.357, 0.792, 23.263], [7.684, 8.237, 15.51], [1.704, 9.541, 21.253], [10.078, 1.671, 12.572], [9.36, 4.291, 23.261], [-0.002, 5.807, 17.28], [1.643, 0.393, 18.268], [9.675, 2.544, 21.446], [0.591, 2.941, 17.378], [2.67, 8.602, 17.51], [8.21, 9.539, 22.837], [9.68, 9.544, 21.448], [4.427, 2.539, 21.448], [8.15, 1.282, 19.68], [0.597, 4.215, 19.629], [6.954, 6.042, 21.252], [9.678, 6.041, 21.442], [3.526, 6.731, 15.668], [3.296, 4.946, 14.724], [5.882, 6.005, 17.255], [9.333, 3.967, 17.367], [8.209, 2.541, 22.838], [4.429, 9.538, 21.445], [6.955, 9.535, 21.254], [6.918, 4.293, 23.208], [1.668, 7.79, 23.205], [5.462, 2.703, 18.311], [1.705, 6.038, 21.249], [9.287, 7.155, 16.182], [0.391, 7.852, 19.577], [4.429, 6.039, 21.445], [0.293, 0.794, 21.738], [5.305, 7.409, 19.54], [5.965, 1.036, 19.454], [4.6, 1.339, 16.828], [0.071, 9.618, 18.628], [1.506, 2.346, 18.974], [9.36, 7.789, 23.258], [7.132, 0.609, 16.493], [0.296, 7.79, 21.733], [5.547, 7.788, 21.738], [2.96, 6.038, 22.834], [2.959, 2.54, 22.837], [4.109, 7.788, 23.262], [7.0, 6.182, 19.064], [2.96, 9.537, 22.836], [6.952, 2.539, 21.255], [6.916, 0.79, 23.208], [4.131, 7.244, 17.435], [1.894, 7.443, 12.831], [2.921, 5.937, 18.458], [4.212, 5.682, 19.689], [6.203, 7.85, 13.548], [1.83, 8.865, 15.204], [5.763, 4.005, 12.425], [8.936, 6.043, 11.453], [5.334, 8.939, 17.32], [3.866, 10.292, 18.596], [7.796, 1.033, 11.291], [0.376, 2.047, 15.643], [4.099, 8.917, 14.214], [8.444, 4.938, 18.905], [0.552, 3.997, 11.433], [8.407, 0.444, 14.106], [6.336, 3.562, 16.618]]}, "run_times": ["melt and quench of 2 cells with the learned potential PET-MAD, 64 runs (160 atoms): 3,018 to 5,734 s each on 4 vCPUs (AMD EPYC, Intel Xeon).", "r²SCAN relaxation, 128 runs (160 atoms): 147 to 932 s each on 16 vCPUs (AMD EPYC, Intel Xeon).", "HSE06 single point, 4 runs (160 atoms): 391 to 880 s each on 16 vCPUs (AMD EPYC, Intel Xeon)."]}